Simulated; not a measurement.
{"material": "amorphous Zr₀.₆Al₀.₄O₁.₈ on Ge", "family": "amorphous insulators on silicon, germanium and other cubic channels", "design": {"channel": "Ge", "host": "Zr", "guest": "Al", "share": 0.4, "nitrogen": 0}, "what": "one cell of amorphous Zr₀.₆Al₀.₄O₁.₈", "formula": "Al16Zr24O72", "method": "Quenched from the melt with the learned potential PET-MAD, which also gave the vibrations, and relaxed with its cell in r²SCAN (our DFT code). The gap with vibrations is from one snapshot, so its difference from the gap at rest is noisy. A gap is at Γ. It passes over one filled level for every 20 anions, and up to as many empty ones that are spread over fewer than ten atoms. The optical permittivity is from r²SCAN in VASP.", "check_against_measurements": {"summary": "This method failed its check, against internal photoemission from one group on 12 channels and photoemission from seven groups on silicon. Between channels, a change in the insulator's conduction edge over the channel's valence edge was 0.68 eV off (root mean square), where 0.5 was allowed and predicting no change gives 0.70. A change of insulator was 0.69 eV off for electrons, against 0.64, and 0.87 for holes, against 0.92. Without silica, both were about twice as far off as predicting no change. Against internal photoemission, the conduction edges of insulators other than silica lay 0.5 eV too low on silicon, on average, and 0.5 eV too high on germanium. Barriers for holes were 0.7 eV too high on average, and Al₂O₃'s and HfO₂'s on silicon 0.9 to 2.3 eV too high. Nine of the alloy channels weren't compared, SiGe among them. The channel's gap, which the barrier for electrons subtracts, is unchecked, as are the density, the permittivity and the bonds.", "properties": {}}, "caveats": ["By our own rule, a cell is partly crystallised if its cations' strongest Bragg peak is over half a perfect crystal's. Glassy ones have 0.15 to 0.4 of it, and some lie between.", "The hybrid's gaps of these glasses can miss those of real films by about 2 eV either way. Silica's is 9.9 eV against a measured 8.9 (Afanas'ev and Stesmans, 2000)."], "quench_ps": 13.8, "partly_crystallised": false, "density_g_cm3": 4.664, "optical_permittivity_zz": 3.944, "gap_ev": {"r2scan": 4.304, "hse06": 5.426, "dielectric_dependent_pbe0": 6.232, "dielectric_dependent_pbe0_with_vibrations": 6.139}, "cations": {"Al": {"anions_around": 4.375, "median_bond_angstrom": 1.789}, "Zr": {"anions_around": 6.667, "median_bond_angstrom": 2.155}}, "largest_force_left_ev_angstrom": 0.042, "structure_from_learned_potential": {"lattice_angstrom": [[11.101, 0.0, 0.0], [0.0, 11.101, 0.0], [0.0, 0.0, 11.101]], "sites_fractional": [["Al", 0.3624, 0.6385, 0.9469], ["O", 0.9676, 0.6085, 0.6485], ["Zr", 0.9313, 0.8371, 0.0248], ["O", 0.1894, 0.087, 0.3122], ["Zr", 0.4544, 0.4043, 0.7552], ["Al", 0.6417, 0.0901, 0.3725], ["Al", 0.6036, 0.3606, 0.9897], ["O", 0.6898, 0.2324, 0.3239], ["O", 0.8557, 0.2419, 0.5981], ["O", 0.7328, 0.6004, 0.7599], ["O", 0.8685, 0.2075, 0.8806], ["Zr", 0.3628, 0.5796, 0.5352], ["Zr", 0.4605, 0.0664, 0.9789], ["O", 0.2129, 0.5941, 0.9093], ["O", 0.3633, 0.627, 0.1049], ["O", 0.7835, 0.875, 0.1581], ["O", 0.8268, 0.9711, 0.9323], ["Zr", 0.8297, 0.3124, 0.2079], ["O", 0.1738, 0.5955, 0.5433], ["Al", 0.0218, 0.662, 0.5086], ["O", 0.547, 0.9822, 0.8197], ["O", 0.2263, 0.3289, 0.2505], ["Al", 0.8863, 0.6196, 0.7833], ["Zr", 0.4929, 0.5873, 0.2673], ["O", 0.6759, 0.5099, 0.9779], ["O", 0.9898, 0.966, 0.1669], ["O", 0.3019, 0.4833, 0.6974], ["O", 0.0139, 0.0737, 0.7169], ["O", 0.6186, 0.212, 0.9221], ["O", 0.8587, 0.3572, 0.3946], ["Zr", 0.563, 0.1311, 0.6866], ["Zr", 0.0465, 0.5464, 0.0354], ["O", 0.5861, 0.7719, 0.7308], ["O", 0.6269, 0.1492, 0.5191], ["O", 0.6063, 0.3206, 0.6722], ["Zr", 0.6932, 0.3361, 0.5007], ["Al", 0.0797, 0.0958, 0.198], ["O", 0.583, 0.429, 0.3784], ["Zr", 0.4983, 0.8507, 0.4484], ["O", 0.3378, 0.9316, 0.3943], ["O", 0.1606, 0.3967, 0.006], ["O", 0.1363, 0.7354, 0.7556], ["Zr", 0.9717, 0.214, 0.4556], ["Al", 0.3474, 0.8952, 0.2372], ["O", 0.4502, 0.3788, 0.9408], ["O", 0.6751, 0.8227, 0.5039], ["Al", 0.8734, 0.1525, 0.7301], ["Zr", 0.4091, 0.875, 0.7361], ["Zr", 0.315, 0.3495, 0.087], ["Zr", 0.0247, 0.8894, 0.7263], ["O", 0.1345, 0.5555, 0.1981], ["Al", 0.5553, 0.3169, 0.2658], ["O", 0.3819, 0.7613, 0.5888], ["O", 0.8092, 0.1448, 0.1151], ["Zr", 0.6022, 0.8543, 0.1334], ["Zr", 0.2975, 0.2276, 0.3915], ["Al", 0.844, 0.0176, 0.207], ["O", 0.8483, 0.8855, 0.6529], ["Zr", 0.227, 0.1292, 0.7285], ["O", 0.8809, 0.6524, 0.0554], ["O", 0.8914, 0.7702, 0.8407], ["O", 0.5234, 0.6556, 0.4424], ["O", 0.113, 0.3147, 0.4594], ["O", 0.0776, 0.9066, 0.9019], ["O", 0.3966, 0.2273, 0.7228], ["O", 0.5169, 0.5321, 0.6297], ["O", 0.09, 0.7304, 0.0367], ["O", 0.4611, 0.2015, 0.3288], ["O", 0.754, 0.5192, 0.5167], ["O", 0.8743, 0.7064, 0.4269], ["O", 0.1363, 0.2651, 0.8009], ["O", 0.7918, 0.0184, 0.3599], ["O", 0.4758, 0.9832, 0.5985], ["O", 0.2412, 0.1306, 0.5418], ["Zr", 0.1367, 0.5575, 0.7359], ["O", 0.3099, 0.6062, 0.3405], ["O", 0.9648, 0.1885, 0.2704], ["Zr", 0.8586, 0.881, 0.4726], ["Zr", 0.6505, 0.6505, 0.5901], ["O", 0.2074, 0.9434, 0.6622], ["O", 0.6258, 0.0158, 0.0422], ["O", 1.0, 0.03, 0.4664], ["O", 0.0498, 0.8212, 0.5249], ["O", 0.1097, 0.1556, 0.0573], ["O", 0.3357, 0.7895, 0.8954], ["O", 0.4633, 0.7811, 0.2639], ["O", 0.3307, 0.0298, 0.8419], ["O", 0.4198, 0.9387, 0.1023], ["O", 0.571, 0.964, 0.3134], ["O", 0.2128, 0.8215, 0.2237], ["Al", 0.1751, 0.7765, 0.9083], ["Zr", 0.1762, 0.9656, 0.4759], ["O", 0.6307, 0.661, 0.172], ["O", 0.6482, 0.7749, 0.9581], ["O", 0.9898, 0.5193, 0.8544], ["O", 0.3277, 0.4058, 0.4587], ["Al", 0.6257, 0.6366, 0.8769], ["O", 0.3745, 0.1882, 0.0736], ["Al", 0.2418, 0.6725, 0.2022], ["Al", 0.7486, 0.1165, 0.9691], ["Zr", 0.1701, 0.4674, 0.3658], ["Al", 0.8514, 0.5368, 0.387], ["O", 0.6539, 0.3347, 0.1355], ["O", 0.0088, 0.5401, 0.4029], ["O", 0.8037, 0.5062, 0.2376], ["O", 0.9364, 0.3858, 0.0722], ["Al", 0.7508, 0.5787, 0.1068], ["O", 0.4493, 0.4215, 0.1922], ["O", 0.4781, 0.5864, 0.8574], ["Zr", 0.0332, 0.2669, 0.9516], ["Zr", 0.7201, 0.891, 0.804], ["O", 0.7341, 0.0711, 0.7372]]}, "structure_after_r2scan": {"lattice_angstrom": [[11.033, 0.005, 0.214], [0.005, 10.932, -0.22], [0.214, -0.22, 11.147]], "sites_fractional": [["Al", 0.3651, 0.6505, 0.9518], ["O", 0.9698, 0.5813, 0.6582], ["Zr", 0.9262, 0.8386, 0.0234], ["O", 0.2132, 0.0752, 0.2547], ["Zr", 0.4618, 0.4124, 0.7564], ["Al", 0.6551, 0.087, 0.3768], ["Al", 0.6056, 0.3559, 0.9911], ["O", 0.6861, 0.2318, 0.3241], ["O", 0.8541, 0.2317, 0.5929], ["O", 0.7315, 0.6111, 0.7628], ["O", 0.8602, 0.2151, 0.8781], ["Zr", 0.3701, 0.5723, 0.5344], ["Zr", 0.4469, 0.0526, 0.9799], ["O", 0.2163, 0.5995, 0.9138], ["O", 0.367, 0.6402, 0.1079], ["O", 0.7843, 0.8861, 0.1576], ["O", 0.8227, 0.9718, 0.9225], ["Zr", 0.8326, 0.31, 0.2074], ["O", 0.1739, 0.5783, 0.5461], ["Al", 0.0216, 0.6448, 0.5238], ["O", 0.5385, 0.9792, 0.8195], ["O", 0.2301, 0.3252, 0.2458], ["Al", 0.8864, 0.6073, 0.7929], ["Zr", 0.506, 0.5897, 0.2712], ["O", 0.6854, 0.5053, 0.9811], ["O", 0.9982, 0.966, 0.1502], ["O", 0.3107, 0.4889, 0.6974], ["O", 0.008, 0.0712, 0.7154], ["O", 0.6155, 0.2057, 0.9211], ["O", 0.8602, 0.3485, 0.3921], ["Zr", 0.5581, 0.1304, 0.6925], ["Zr", 0.0589, 0.5582, 0.0481], ["O", 0.5746, 0.7803, 0.7052], ["O", 0.6179, 0.1482, 0.5199], ["O", 0.6112, 0.3201, 0.6805], ["Zr", 0.686, 0.3346, 0.5021], ["Al", 0.0882, 0.0994, 0.1648], ["O", 0.5776, 0.4314, 0.3804], ["Zr", 0.4968, 0.8574, 0.444], ["O", 0.351, 0.9731, 0.3975], ["O", 0.1645, 0.4019, 0.0061], ["O", 0.1361, 0.7264, 0.7569], ["Zr", 0.9691, 0.1961, 0.4488], ["Al", 0.3126, 0.942, 0.2453], ["O", 0.4566, 0.3849, 0.9414], ["O", 0.6765, 0.8454, 0.4934], ["Al", 0.8661, 0.1512, 0.7281], ["Zr", 0.3955, 0.8769, 0.7274], ["Zr", 0.3183, 0.3595, 0.0835], ["Zr", 0.0199, 0.8841, 0.7357], ["O", 0.1492, 0.5647, 0.2057], ["Al", 0.5551, 0.3173, 0.2636], ["O", 0.3614, 0.769, 0.5661], ["O", 0.8079, 0.1415, 0.1149], ["Zr", 0.5972, 0.8612, 0.1444], ["Zr", 0.2952, 0.214, 0.3823], ["Al", 0.8582, 0.0257, 0.2105], ["O", 0.8431, 0.8695, 0.659], ["Zr", 0.2229, 0.1391, 0.7183], ["O", 0.8863, 0.6533, 0.0645], ["O", 0.899, 0.7614, 0.8457], ["O", 0.5378, 0.662, 0.4457], ["O", 0.1065, 0.3036, 0.4425], ["O", 0.077, 0.9085, 0.9026], ["O", 0.3915, 0.237, 0.7164], ["O", 0.5244, 0.5336, 0.6246], ["O", 0.0939, 0.7436, 0.0454], ["O", 0.4561, 0.2014, 0.3107], ["O", 0.7554, 0.5041, 0.529], ["O", 0.8536, 0.6914, 0.4583], ["O", 0.1291, 0.2914, 0.779], ["O", 0.8085, 0.0282, 0.3685], ["O", 0.4659, 0.9886, 0.6023], ["O", 0.2223, 0.1242, 0.5349], ["Zr", 0.1386, 0.5409, 0.7406], ["O", 0.323, 0.5975, 0.3482], ["O", 0.9701, 0.1761, 0.2592], ["Zr", 0.8606, 0.8768, 0.4799], ["Zr", 0.663, 0.6622, 0.583], ["O", 0.2048, 0.9392, 0.665], ["O", 0.6149, 0.0145, 0.0424], ["O", 0.0164, 0.0104, 0.4536], ["O", 0.0455, 0.8049, 0.5356], ["O", 0.0961, 0.1628, 0.0254], ["O", 0.335, 0.799, 0.8956], ["O", 0.4588, 0.7809, 0.2737], ["O", 0.3243, 0.0396, 0.8323], ["O", 0.4042, 0.9357, 0.1123], ["O", 0.5837, 0.9657, 0.3076], ["O", 0.2092, 0.8243, 0.2873], ["Al", 0.1737, 0.7758, 0.9076], ["Zr", 0.1834, 0.9363, 0.4826], ["O", 0.6374, 0.6677, 0.1683], ["O", 0.645, 0.7773, 0.9538], ["O", 0.9903, 0.5105, 0.8678], ["O", 0.3255, 0.3924, 0.458], ["Al", 0.632, 0.6278, 0.8911], ["O", 0.3642, 0.1917, 0.058], ["Al", 0.2596, 0.6827, 0.2273], ["Al", 0.7428, 0.1142, 0.9727], ["Zr", 0.1744, 0.4625, 0.3669], ["Al", 0.8506, 0.5246, 0.3961], ["O", 0.6596, 0.3324, 0.1337], ["O", 0.0084, 0.5394, 0.4006], ["O", 0.7968, 0.5071, 0.2487], ["O", 0.9377, 0.394, 0.08], ["Al", 0.7592, 0.5733, 0.1137], ["O", 0.4568, 0.4264, 0.1883], ["O", 0.4834, 0.5921, 0.8607], ["Zr", 0.0246, 0.2873, 0.9354], ["Zr", 0.7083, 0.8865, 0.8054], ["O", 0.7289, 0.0658, 0.73]]}, "run_times": ["r²SCAN and HSE06 on the channel's crystal in our DFT code (8 atoms): 44 s on 16 vCPUs (Intel Xeon).", "melt, quench and vibrations of the glass with PET-MAD, 6 runs (112 atoms): 2,454 to 3,212 s each on 4 vCPUs (AMD EPYC).", "r²SCAN relaxation of the glass in our DFT code, 6 runs (112 atoms): 98 to 473 s each on 16 vCPUs (AMD EPYC, Intel Xeon).", "levels of the glass in our DFT code, once with HSE06 and twice with dielectric-dependent PBE0, 6 runs (112 atoms): 279 to 484 s each on 16 vCPUs (AMD EPYC, Intel Xeon).", "melt and quench of the insulator on the channel with PET-MAD, 10 runs (230 atoms): 677 to 2,663 s each on 16 vCPUs (AMD EPYC, Intel Xeon).", "r²SCAN relaxation of the stack in our DFT code, 10 runs (230 atoms): 258 to 443 s each on 16 vCPUs (AMD EPYC, Intel Xeon)."]}